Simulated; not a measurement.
{"title": "Re dissolved in Mo₃Al", "series": ["Guests in Mo₃Al, on the Al site", "Guests in Mo₃Al, on the Mo site", "Re in intermetallic compounds, on a host atom's site"], "method": "Plane-wave PAW DFT in our DFT code, in a neutral periodic cell of the ideal crystal, of fixed size, at 0 K, with no zero-point energy or spin–orbit coupling. The learned potential PET-MAD-S 1.6 proposed starting structures, and gives none of the values. r²SCAN relaxed them with quicker settings: a 2×2×2 k-mesh, a smearing of 0.2 eV, coarser grids, larger cores for a host's late metals, and plane waves that fade out around 390 eV. r²SCAN's energies are single points at those structures, on a 5×5×5 mesh (interpolated from a coarser one) with that cutoff at 450 eV and a search for lower electronic and magnetic states, and are extrapolated from a smearing of 0.1 eV to none. PBEsol, RPBE and optB86b-vdW gave single points on the coarse mesh, with spin only where r²SCAN has moments and with those structures stretched to each one's own lattice, and take r²SCAN's correction for the mesh.", "definitions": "A solution energy is that of putting one guest atom in the crystal, and is positive where that costs energy. The guest comes from hexagonal close-packed Re. A removed host atom goes to a reservoir at either of two limits. Each is where the host meets that pure element (body-centred cubic Mo; face-centred cubic Al) or, if that comes first, where the other element's vacancies cost nothing. Each method has its own limits, which are named as in r²SCAN. These are outer bounds, which ignore antisites, the host's other compounds and any that the guest would form. A relaxation volume is by how much the defect would swell a free crystal, from the cell's pressure. The strain energy is roughly what that swelling would take off the solution energy, and hasn't been taken off. A route's highest saddle includes the making of any vacancy, and so is its activation energy in equilibrium, along its easiest direction. Routes and sites that aren't listed aren't compared, and may be lower.", "known_errors": "These solution energies haven't been checked against measurements. In compounds, activation energies were on average 51% off the measured ones, and 9 of 10 were too high. That misses our mark for the values. In tests, a final mesh 1.6 times as dense moved 9 solution energies by 0.03 eV on average (0.9% of their size, and 0.06 eV at most). Cells of twice the size moved 15 solution energies by 0.05 eV on average (1.4% of their size, and 0.19 eV at most). VASP in our DFT code's place moved 9 solution energies by 0.01 eV on average (0.3% of their size, and 0.03 eV at most).", "doubts": ["Some of these results are doubtful; see the notes after them."], "host": {"name": "Mo₃Al", "structure": "Cr₃Si type (A15)", "space_group": "Pm-3n (223)", "r²SCAN lattice constants, Å": [4.947, 4.947, 4.947], "r²SCAN bulk modulus, GPa": 235, "supercell": "128 sites, at least 13.99 Å from their images", "formation energy, eV per atom": {"r²SCAN": -0.26, "PBEsol": -0.24, "RPBE": -0.23, "optB86b-vdW": -0.23}, "r²SCAN mean Bader charges, e": {"Mo": -0.39, "Al": 1.18}, "r²SCAN chemical potentials, in eV from the pure elements'": {"Mo-rich": {"Mo": 0.0, "Al": -1.03}, "Al-rich": {"Mo": -0.34, "Al": 0.0}}}, "sites": {"on the Mo site": {"solution energy, eV": {"against pure Mo": {"r²SCAN": 0.03, "PBEsol": 0.1, "RPBE": 0.08, "optB86b-vdW": 0.09}, "Mo-rich": {"r²SCAN": 0.03, "PBEsol": 0.1, "RPBE": 0.08, "optB86b-vdW": 0.09}, "Al-rich": {"r²SCAN": -0.31, "PBEsol": -0.22, "RPBE": -0.23, "optB86b-vdW": -0.22}}, "agreement": "r²SCAN, PBEsol, RPBE and optB86b-vdW put its value against pure Mo from 0.03 to 0.10 eV.", "in r²SCAN": {"guest's nearest atoms' distances, Å": {"Mo": [2.48, 2.48, 3.02, 3.02, 3.02, 3.02, 3.02, 3.02, 3.02, 3.02], "Al": [2.75, 2.75, 2.75, 2.75]}, "guest's Bader charge, e": -1.64, "guest's Bader volume, Å³": 21.9, "guest's moment, μB": 0.0, "relaxation volume, Å³": -1.2, "those distances in the perfect crystal, Å": {"Mo": [2.47, 2.47, 3.03, 3.03, 3.03, 3.03, 3.03, 3.03, 3.03, 3.03], "Al": [2.77, 2.77, 2.77, 2.77]}, "guest's distance from the site, Å": 0.0, "largest move of a host atom, Å": 0.01, "strain energy of the fixed cell, eV": 0.0, "atoms around the guest (x y z from it, Å)": "Mo -2.48 0.00 0.00; Mo 2.48 0.00 0.00; Al 1.24 -2.46 0.00; Al -1.24 0.00 2.46; Al 1.24 2.46 0.00; Al -1.24 0.00 -2.46; Mo -1.23 2.46 1.24; Mo 1.23 -1.23 -2.46; Mo -1.23 -2.46 1.24; Mo -1.23 -2.46 -1.24; Mo 1.23 1.24 2.46; Mo 1.23 -1.24 2.46; Mo 1.23 1.24 -2.47; Mo -1.23 2.47 -1.24"}}, "on the Al site": {"solution energy, eV": {"against pure Al": {"r²SCAN": 1.66, "PBEsol": 1.58, "RPBE": 1.48, "optB86b-vdW": 1.53}, "Mo-rich": {"r²SCAN": 0.64, "PBEsol": 0.62, "RPBE": 0.56, "optB86b-vdW": 0.62}, "Al-rich": {"r²SCAN": 1.66, "PBEsol": 1.58, "RPBE": 1.48, "optB86b-vdW": 1.53}}, "agreement": "r²SCAN, PBEsol, RPBE and optB86b-vdW put its value against pure Al from 1.48 to 1.66 eV, a spread of 11% of r²SCAN's value.", "in r²SCAN": {"guest's nearest atoms' distances, Å": {"Mo": [2.77, 2.77, 2.77, 2.77, 2.77, 2.77, 2.77, 2.77, 2.77, 2.77, 2.77, 2.77]}, "guest's Bader charge, e": -0.86, "guest's Bader volume, Å³": 17.9, "guest's moment, μB": 0.0, "relaxation volume, Å³": 2.8, "those distances in the perfect crystal, Å": {"Mo": [2.77, 2.77, 2.77, 2.77, 2.77, 2.77, 2.77, 2.77, 2.77, 2.77, 2.77, 2.77]}, "guest's distance from the site, Å": 0.0, "largest move of a host atom, Å": 0.01, "strain energy of the fixed cell, eV": 0.0, "atoms around the guest (x y z from it, Å)": "Mo 1.23 0.00 2.48; Mo 0.00 2.48 1.23; Mo 2.48 1.23 0.00; Mo 0.00 -2.48 -1.23; Mo -2.48 -1.23 0.00; Mo -1.23 0.00 -2.48; Mo 2.48 -1.24 0.00; Mo -2.48 1.24 0.00; Mo 0.00 2.48 -1.24; Mo 0.00 -2.48 1.24; Mo -1.24 0.00 2.48; Mo 1.24 0.00 -2.48"}}}, "compared": {"Mo-rich": {"lowest of these sites": {"r²SCAN": "Mo site", "PBEsol": "Mo site", "RPBE": "Mo site", "optB86b-vdW": "Mo site"}, "each route's highest saddle over the guest on its lowest site, eV": {"by Mo vacancies": {"r²SCAN": 6.77, "PBEsol": 6.73, "RPBE": 6.19, "optB86b-vdW": 6.44}}}, "Al-rich": {"lowest of these sites": {"r²SCAN": "Mo site", "PBEsol": "Mo site", "RPBE": "Mo site", "optB86b-vdW": "Mo site"}, "each route's highest saddle over the guest on its lowest site, eV": {"by Mo vacancies": {"r²SCAN": 6.43, "PBEsol": 6.41, "RPBE": 5.89, "optB86b-vdW": 6.14}}}}, "notes_on_the_results": {"doubts": ["The route by Mo vacancies has doubts, which its own record lists."]}, "run_times": ["r²SCAN relaxation of the perfect supercell, in our DFT code (128 atoms): 73 s on 16 vCPUs (AMD EPYC).", "r²SCAN single points at the full cutoff, on the fine mesh with a search for lower electronic states, and on the coarse mesh, in our DFT code, 3 runs (128 atoms): 38 to 45 s each on one H100.", "single points in PBEsol, RPBE, optB86b-vdW, in our DFT code, 3 runs (128 atoms): 11 to 12 s each on one H100.", "relaxations of a reference crystal or molecule in each functional, in our DFT code, 8 runs (1 to 8 atoms): 5 to 21 s each on 8 vCPUs (AMD EPYC).", "a search for single sites' forms with the learned potential PET-MAD-S 1.6, which only proposes structures, 2 runs (128 atoms): 61 to 63 s each on 4 vCPUs (Intel Xeon).", "r²SCAN relaxations of one site, in our DFT code, 2 runs (128 atoms): 368 to 479 s each on 8 vCPUs (AMD EPYC 9755)."]}